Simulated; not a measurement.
{"formula": "CaIr2GaP", "space_group": "P4/nmm", "property": "optical response and colour of a metal", "method": {"name": "r²SCAN", "program": "dft", "known_error": "In our tests on 21 metals, its reflectance near 633 nm missed the measured one by 4 percentage points in the median, but by 19 to 28 in copper, TiN and AuAl₂, and in an earlier test by 38 in VN."}, "notes": ["The spectrum is that of independent particles, without local fields or spin–orbit coupling. The free electrons' damping isn't calculated, but taken as 0.1 eV. The transitions between bands are smeared by 0.1 eV, and their lifetimes, which would smooth peaks and dips, are left out.", "A reflectance is a flat surface's at normal incidence, and the colour is that of its mirror reflection in daylight. They and ε are means over polarisations. The film is free-standing and has that mean ε, and the sunlight is AM1.5G. The sphere is far smaller than the wavelength, and a value for a range is a mean over photon energy. The dip is the lowest clear local minimum from 390 to 750 nm, and its place is only rough.", "The lowest plasmon is taken as the first energy at which ε₁ rises through zero with an ε₂ under 2, or under 5 if that zero is sharp. The strongest peak of energy loss can lie far higher. Over 8 eV ε₁ often grazes zero, so the plasmon can be many eV wide, and another zero could have counted. Its energy hasn't been tested against measurement."], "structure": {"origin_choice": 2, "cell": {"a": 4.019, "c": 10.367}, "sites": [["Ca", "2c", 0.25, 0.25, 0.2473], ["Ir", "2a", 0.75, 0.25, 0], ["Ir", "2c", 0.25, 0.25, 0.6512], ["Ga", "2b", 0.75, 0.25, 0.5], ["P", "2c", 0.25, 0.25, 0.8722]], "relaxed_in": "r²SCAN", "starting_structure": "a guess, made by putting other elements into another crystal's structure, and relaxing or resizing it with learned potentials"}, "values": {"unscreened_plasma_energy_of_free_electrons_eV": 4.35, "polarisation_of_plasmon_and_onset": "none, as they are those of the mean ε", "lowest_plasmon_eV": 18.48, "interband_onset_eV": null, "reflectance_percent": {"450 nm": 49, "550 nm": 46, "633 nm": 51, "650 nm": 52}, "permittivity_at_633_nm": {"ε1": 0.8, "ε2": 15}, "dip_in_reflectance": {"wavelength_nm": 530, "reflectance_percent": 45}, "interband_ε2": {"0.5 eV": 60, "0.75 eV": 36, "1 eV": 28, "1.25 eV": 20, "1.5 eV": 17, "2 eV": 14, "3 eV": 12, "5 eV": 6.8}, "colour_CIELAB": {"L*": 75, "a*": 5, "b*": -2, "C*": 5}, "sunlight_absorbed_by_an_opaque_piece_percent": 44, "daylight_through_a_10_nm_film_percent": 30, "width_of_hyperbolic_range_eV": 0.0, "absorption_of_a_small_sphere_in_water_um2_per_um3": {"400 to 700 nm": 17, "700 to 1350 nm": 6.2}, "mean_interband_ε2_from_800_to_2500_nm": 30}, "ground_state": {"method": "r²SCAN", "program": "dft", "energy_above_hull_meV_per_atom": 3, "magnetic_order": "none"}, "notes_on_the_results": {"notes": ["The free electrons' plasma energy is 4.35 eV (4.3 across c and 4.4 along c). The mean ε₁ first rises through zero at 1.91 eV, but with an ε₂ of 15 that is too damped to count as a plasmon. The lowest zero that is sharp, or has little loss, is the plasmon at 18.48 eV.", "The mean ε₂ of the transitions between bands is already over 1 at 0.3 eV, the lowest energy that is looked at, so no onset is given. A clear window, in which it stays under 1 just above the plasmon, is looked for only where the plasmon lies under 5 eV.", "At 633 nm, by axis, ε is 5.1 + 16i across c and −7.8 + 12i along c. Depending on the polarisation, it reflects 46% across c and 62% along c, a contrast of 16 points.", "Between 0.5 and 5 eV, a small sphere of it in water absorbs with its most prominent peak at 2.24 eV, where its cross-section for each volume is 17 μm² per μm³ and ε is −2.6 + 8.4i for the polarisation that absorbs most. By 5 eV that cross-section has risen further, to 53. The sphere's plasmon needs ε₁ near −3.5 and a small ε₂.", "From 1.10 eV to 2.32 eV, ε₁ is negative for one polarisation and positive for another, and that is the widest of several such stretches. But to count as hyperbolic it has to be larger in size than ε₂ in both, and no such range is 0.05 eV wide. Within that stretch it comes nearest at 1.52 eV, where ε is 6.9 + 17i across c and −16 + 20i along c."]}, "run_times": {"this_property": ["r²SCAN single point with independent-particle optics (10 atoms, 384 k-points, 192-point k-mesh for the optics, 147 bands, k·p interpolation between the k-points): 82 s on 4 vCPUs (AMD EPYC)."]}}